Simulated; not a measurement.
{"formula": "Yb2Pd3Ga9", "space_group": "C2/c", "property": "relaxed structure and formation energy", "method": {"name": "r²SCAN", "program": "dft", "known_error": "On alloys and other crystals with few anions or none in our tests, it missed measured formation enthalpies by 0.05 eV per atom and volumes by 1.5% on average. Its competing phases and elements may have used any of our builds. Put on one zero, their energies agreed within 0.13 meV per atom in nine of ten, but about one magnetic run in fifty ended in another state."}, "notes": ["A learned potential took the relaxation's first steps, and DFT finished it. No distortion of lower symmetry was looked for, except any that an order of spins or orbitals brings, so the crystal may be unstable against one.", "The hull is built from a list of measured and predicted phases of these elements, in the same method. Most of those were relaxed by a learned potential and then loosely by DFT, which in a few left the potential's cell as it was.", "In our tests the cohesive energies of 22 transition metals missed by 0.4 eV per atom on average, and a compound carries its elements' errors in proportion.", "The states at the Fermi level are averaged over about 0.1 eV.", "A label such as Pd1 counts that element's sites, in the structure's order.", "The formation energy is relative to fcc Yb, fcc Pd (ferromagnetic in r²SCAN, unlike the real metal; the moments lower that metal by about 10 meV per Pd atom) and α-Ga.", "r²SCAN binds trivalent Yb too weakly, by about 0.6 eV for each Yb atom beyond its usual error, and divalent YbCl₂ by 0.4, in our tests against measurement. It also puts Yb's filled 4f levels too high, which narrows the gap of a compound of divalent Yb or closes it."], "structure": {"cell": {"a": 13.136, "b": 7.565, "c": 10.467, "beta": 114.79}, "sites": [["Yb", "8f", 0.1673, 0.0836, 0.2506], ["Pd", "4c", 0.25, 0.25, 0], ["Pd", "8f", 0.0839, 0.2475, 0.5], ["Ga", "4e", 0, 0.3762, 0.25], ["Ga", "8f", 0.0571, 0.0819, 0.9206], ["Ga", "8f", 0.1032, 0.3142, 0.7491], ["Ga", "8f", 0.1092, 0.4153, 0.0746], ["Ga", "8f", 0.224, 0.4158, 0.4195]], "relaxed_in": "r²SCAN", "before_relaxation": {"source": "a measured one from the Crystallography Open Database", "space_group": "C2/c", "cell": {"a": 13.186, "b": 7.599, "c": 10.476, "beta": 114.9}, "sites": [["Yb", "8f", 0.1675, 0.0835, 0.2504], ["Pd", "4c", 0.25, 0.25, 0], ["Pd", "8f", 0.0841, 0.2468, 0.5], ["Ga", "4e", 0, 0.3751, 0.25], ["Ga", "8f", 0.0571, 0.0812, 0.9206], ["Ga", "8f", 0.1041, 0.3145, 0.749], ["Ga", "8f", 0.1075, 0.4147, 0.0691], ["Ga", "8f", 0.2245, 0.4151, 0.4204]]}}, "values": {"formation_energy_eV_per_atom": -0.63, "energy_above_hull_meV_per_atom": 0, "cohesive_energy_eV_per_atom": 3.62, "band_gap_eV": 0.0, "states_at_fermi_level_per_eV_per_atom": 0.19, "unenhanced_sommerfeld_coefficient_mJ_per_K2_per_mol_of_atoms": 0.46, "density_g_per_cm3": 9.09, "volume_Å3_per_atom": 16.86, "magnetic_order": "none", "formation_energy_with_spin_orbit_eV_per_atom": -0.63, "band_gap_with_spin_orbit_eV": 0.0, "states_at_fermi_level_with_spin_orbit_per_eV_per_atom": null, "dimensions_of_bonding": 3, "is_polar": false, "nearest_neighbours_Å": {"Pd–Ga": 2.56, "Yb–Ga": 2.98}, "neighbours": {"Yb": "11 Ga at 2.98 to 3.14 Å", "Pd1 and Pd2": "8 Ga at 2.56 to 2.65 Å", "Ga1 and Ga3": "2 Pd at 2.56 to 2.57 Å, 6 Ga at 2.71 to 2.78 Å and 2 Yb at 3.11 to 3.12 Å", "Ga2 and Ga5": "3 Pd at 2.60 to 2.65 Å, 6 Ga at 2.74 to 3.28 Å and 3 Yb at 2.98 to 3.14 Å", "Ga4": "3 Pd (1 at 2.61, 1 at 2.64 and 1 at 2.65 Å), 6 Ga at 2.77 to 3.28 Å and 2 Yb at 3.01 and 3.02 Å"}, "shortest_distances_of_other_pairs_Å": {"Yb–Pd": 3.46}, "lowest_mixture_of_other_formulas": [{"formula": "Yb3Pd2Ga9", "space_group": "Immm", "share_of_atoms": 0.5, "formation_energy_eV_per_atom": -0.663, "structure_is_from": "the Materials Project"}, {"formula": "YbPd3Ga8", "space_group": "R-3m", "share_of_atoms": 0.429, "formation_energy_eV_per_atom": -0.545, "structure_is_by_analogy": true}, {"formula": "PdGa", "space_group": "P2_13", "share_of_atoms": 0.071, "formation_energy_eV_per_atom": -0.656, "structure_is_from": "the Materials Project"}], "energy_above_that_mixture_meV_per_atom": -18}, "measured": ["Measured at 298 K: a = 13.186 Å, b = 7.599 Å, c = 10.476 Å and β = 114.90° (Phelan et al., Chemistry of Materials, 2011; COD 4001618). The relaxed volume is 0.8% smaller. In the measured cell, the relaxed fractional coordinates put every atom within 0.06 Å of its measured place.", "Measured: volume 17.00 Å³/atom (298 K, diffraction)."], "notes_on_the_results": {"notes": ["The values with spin–orbit coupling rest on a further run, with no atom moved. All the others leave it out. The states vary steeply with energy near the Fermi level, so their average can be far from the density at that level itself.", "Another structure of this formula, in space group P6_522, is level with the crystal, and has nearly the same volume.", "The relaxed crystal is itself among the listed phases, and the Materials Project or the COD lists a sample in its space group.", "No lower state came from starting with parallel spins."]}, "run_times": {"relaxation_and_ground_state": ["The learned potential PET-MAD, first guess at the structure, which DFT may not use (28 atoms): 13 s on 4 vCPUs (Intel Xeon).", "r²SCAN single point, 5 runs (28 atoms): from 13 s (72 k-points, light settings) to 57 s (200 k-points) on 16 vCPUs (Intel Xeon), summing to 2.6 min.", "r²SCAN relaxation (28 atoms, 100 k-points, 6 steps): 68 s on 16 vCPUs (Intel Xeon).", "r²SCAN single point with band energies (28 atoms, 108 k-points, bands at 154 k-points): 84 s on 16 vCPUs (Intel Xeon).", "r²SCAN single point with density of states (28 atoms, 48 k-points, 384-point k-mesh for the density of states): 44 s on 16 vCPUs (Intel Xeon).", "r²SCAN+SOC single point with density of states (28 atoms, 48 k-points, 384-point k-mesh for the density of states): 2.5 min on 16 vCPUs (Intel Xeon).", "Together these used 2.2 vCPU-hours."]}}